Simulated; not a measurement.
{"defect": "interstitial In", "place": "0.4 Å into the amorphous InGa₃Zn₂O₈ from interface 1, amorphous InGa₃Zn₂O₈ under amorphous HfO₂", "stack": "amorphous HfO₂ on amorphous InGa₃Zn₂O₈", "series": ["interstitial In in a stack of amorphous HfO₂ on amorphous InGa₃Zn₂O₈, by its depth at interface 1, amorphous InGa₃Zn₂O₈ under amorphous HfO₂"], "model": "The clean cell has 260 atoms and is 11.0 × 11.0 Å in the plane. It repeats 14 Å of amorphous InGa₃Zn₂O₈ and 12 Å of amorphous HfO₂, with no vacuum. The periodic stack has 14 Å of amorphous InGa₃Zn₂O₈ and 12 Å of amorphous HfO₂, with two abrupt interfaces and no hydrogen. Both glasses were melted and quenched together, with walls to keep their cations from mixing, on the learned potential NEP89, and then annealed on the learned potential PET-MAD, while a restraint kept the layers from polarising along the normal. This one was chosen from 8 that r²SCAN relaxed, by their energies, gaps, built-in fields and odd coordinations. It was quenched as InGaZnO₄, and Ga then replaced half of the In, evenly in depth and on the sites with fewer neighbours. r²SCAN aged it by keeping whichever of 601 local disturbances lowered it, and relaxed its atoms and its period at a fixed area. The glass rearranged on that replacement, with atoms moving by up to 2.3 Å, so a site may have other neighbours than in the InGaZnO₄ stack. It is one model of many possible local structures.", "method": "Plane-wave PAW DFT in our DFT code, with waves that fade out about a cutoff of 510 eV and end at 561, the one k-point (¼, ¼, ¼) and 0.01 eV of Gaussian smearing. The meta-GGA r²SCAN and the screened hybrid HSE06 each relaxed all the atoms, at a fixed lattice. The learned potential PET-MAD, which knows no charge, relaxed 76 starts near this site and proposed 32 forms. Rough neutral single points, and then the relaxed states' orbitals, suggested which charges could be stable with the Fermi level between about 0.0 and 4.5 eV on HSE06's scale below. No charge past ±4 was tried, nor past ±2 in a cell that differs from the clean one only by an O atom or an added H. r²SCAN relaxed the likeliest forms, and some that were built by rule, with the charge +3, +2, +1 or 0. In each charge that it held, it also relaxed any new form among the lowest two that another learned potential found from those forms and 32 or more distortions. That search had two rounds, whose starts and forms are counted together, repeats included. The second had more and other distortions, and handed up to twice as many forms to r²SCAN. HSE06 relaxed the lowest of them and further starts, with the charge +3, +2 or +1. Each charge's lowest state was then solved again, in every functional, with a free spin and a search for lower electronic states. A charge counts only if it stays at the defect. Its periodic images are removed by this study's own solution of Komsa and Pasquarello's model, with a Gaussian charge and a fitted dipole between layers of calculated permittivity, lined up at the far atoms. As a check, HSE06 relaxed each state again in a cell of twice the area, without that search. A layer's band edges are calculated apart, in the same functional on a k-mesh, and lined up by the potential at its inner atoms. They are the bulk material's, and lack a thin layer's confinement, though a monolayer's are those of the lone sheet. A crystal's have r²SCAN's shift from spin–orbit coupling, which nothing else has, and a glass's lie in the tails of its bands. No energy has vibrations or temperature.", "known_errors": "Against 10 measured levels of dangling bonds at Si and SiC under SiO₂, HSE06 was 0.58 eV off on average (28% of the gap). That failed our check, as it did no better between like cases than predicting no change. On Si its +1/0 levels were on average 0.31 eV too low (28%), and its 0/−1 levels 0.13 eV too high (12%). On SiC those of a C adatom over a second-layer C, which may not be the measured centre, were 2.01 eV too high (62%). Against 46 measured levels of main-group defects in bulk crystals, placed in the middle of such stacks' channels, HSE06 gave a value for 43, and was 0.13 eV off on average (7% of the gap). That missed our marks, but beat predicting no change between like cases. Against 24 measured levels of transition metals placed likewise, HSE06 was 0.18 eV off on average (13% of the gap). That passed our check. Against 9 measured levels in insulators, which are less surely assigned, HSE06 gave a value for 7, and was 0.54 eV off on average (8% of the insulator's calculated gap), mostly too low. That missed our marks, but beat predicting no change between like cases. Against 36 measured valence offsets at insulators, HSE06 was 0.73 eV off on average (36% of their size), mostly too low. That missed our marks, but beat predicting no change between like cases. HSE06's isotropic hyperfine couplings were a median of 22% from 9 measured ones. That missed our marks, but beat predicting no change between like cases. A 4×4 k-mesh moved r²SCAN's formation energies of seven defects by up to 0.03 eV (about 1%) in a stack on Si that is 12 Å wide, and a Si vacancy's by 0.18 eV (about 5%) in one of 11 Å. The search for forms had one round unless the method says two, and it can miss a lower one, above all in a glass. After one round, a harder search put some charge over 0.1 eV lower in r²SCAN in 18 of 70 random defects, by 0.55 eV on average (19% of those formation energies) and up to 1.3. After two, a third round did so in 8 of 50 others, by 0.47 eV on average (23% of those formation energies) and up to 1.0. A state with fewer than two unpaired electrons had our DFT code's light search for lower electronic states, and its standard one lowered none of 180 such states. In 139 defects, VASP's r²SCAN levels on the same structures differed by 0.02 eV on average (0.8% of the first layer's HSE06 gap).", "notes": ["In charge +2 the atoms ended in different forms in HSE06 and r²SCAN, so part of their difference is one of structure.", "A cell of twice the area moves HSE06's energy of charge +3 by -0.17 eV, so the values aren't converged to better than that.", "In a cell of twice the area, charge +2 didn't stay at the defect or gave no result, so it may be bound only by the small cell.", "A level within about 1 eV of an edge of amorphous InGa₃Zn₂O₈ may be that of a carrier which the glass traps by itself, beside the defect.", "In HSE06 the valence band of amorphous HfO₂ reaches into the gap of amorphous InGa₃Zn₂O₈, to 0.55 eV, so a level or a Fermi level under that lies in that band.", "At a level outside the gap of amorphous InGa₃Zn₂O₈, one of the two charges would in time give its carrier to those bands. It stays at the defect here, since this thin cell's gap is wider or its own atoms hold it."], "conventions": "Edges, levels and orbitals count from each functional's own valence edge of amorphous InGa₃Zn₂O₈, where that layer comes nearest to the defect. A formation energy has the Fermi level there, and exchanges atoms with tetragonal In. A solid element has its r²SCAN structure, a dense k-mesh, and no spin unless it's Cr, Mn, Fe, Co or Ni. A hybrid's energy for a metal is a doubtful zero, as the program often warned there of an unstable state, and its search lowered Co and Ni by 0.1 to 0.3 eV an atom. Atoms keep their numbers in the clean stack. The near atoms' places count from the defect's centre, with z across the layers. Each is at its periodic image nearest that, so a bond may cross the cell's edge. An IAO charge is an atom's charge in our DFT code's intrinsic atomic orbitals. A distortion includes any shift of whole layers against each other, which so small a cell can exaggerate.", "band_edges_eV": {"HSE06": {"amorphous InGa₃Zn₂O₈": {"valence": 0.0, "conduction": 2.86}, "amorphous HfO₂": {"valence": 0.55, "conduction": 6.1}}, "HISS": {"amorphous InGa₃Zn₂O₈": {"valence": 0.0, "conduction": 3.81}, "amorphous HfO₂": {"valence": 0.58, "conduction": 6.94}}, "TASK": {"amorphous InGa₃Zn₂O₈": {"valence": 0.0, "conduction": 2.71}, "amorphous HfO₂": {"valence": 0.41, "conduction": 5.73}}, "r²SCAN": {"amorphous InGa₃Zn₂O₈": {"valence": 0.0, "conduction": 1.71}, "amorphous HfO₂": {"valence": 0.44, "conduction": 4.88}}}, "lowest held charges as the Fermi level rises through the gap of amorphous InGa₃Zn₂O₈": {"HSE06": ["+3"], "HISS": ["+3"], "TASK": ["+3"], "r²SCAN": ["+3"]}, "charge_transition_levels": [{"charges": "+3/+2", "eV": {"HSE06": 4.0, "HISS": 4.71, "TASK": 3.63, "r²SCAN": 3.95}, "against amorphous InGa₃Zn₂O₈": {"over the conduction edge": ["HSE06", "HISS", "TASK", "r²SCAN"]}, "in_HSE06": {"both_charges_can_be_the_lowest": false, "note": "The two charges differ in their bonds, so the distortion and any relaxation energy include that rebonding, which may have a barrier.", "from the edges of amorphous InGa₃Zn₂O₈, eV": {"over_valence": 4.0, "under_conduction": -1.14}, "from the edges of amorphous HfO₂, eV": {"over_valence": 3.45, "under_conduction": 2.1}, "at the fixed atoms of charge +2": {"vertical_level_eV": 2.57, "relaxation_energy_eV": 1.43}}}, {"charges": "+3/+1", "eV": {"HSE06": 3.55, "HISS": 4.19, "TASK": 3.1, "r²SCAN": 2.69}, "against amorphous InGa₃Zn₂O₈": {"over the conduction edge": ["HSE06", "HISS", "TASK", "r²SCAN"]}, "in_HSE06": {"both_charges_can_be_the_lowest": true, "mass_weighted_distortion_angstrom_root_u": 24.1, "note": "The two charges differ in their bonds, so the distortion and any relaxation energy include that rebonding, which may have a barrier.", "from the edges of amorphous InGa₃Zn₂O₈, eV": {"over_valence": 3.55, "under_conduction": -0.69}, "from the edges of amorphous HfO₂, eV": {"over_valence": 3.0, "under_conduction": 2.55}, "eV in a cell of twice the area": 3.65}}, {"charges": "+2/+1", "eV": {"HSE06": 3.11, "HISS": 3.67, "TASK": 2.57, "r²SCAN": 1.43}, "against amorphous InGa₃Zn₂O₈": {"over the conduction edge": ["HSE06"], "in the gap": ["HISS", "TASK", "r²SCAN"]}, "in_HSE06": {"both_charges_can_be_the_lowest": false, "note": "The two charges differ in their bonds, so the distortion and any relaxation energy include that rebonding, which may have a barrier.", "from the edges of amorphous InGa₃Zn₂O₈, eV": {"over_valence": 3.11, "under_conduction": -0.24}, "from the edges of amorphous HfO₂, eV": {"over_valence": 2.56, "under_conduction": 3.0}, "at the fixed atoms of charge +1": {"vertical_level_eV": 1.67, "relaxation_energy_eV": 1.44}}}], "U = E(q+1) + E(q−1) − 2E(q), in eV, by q": {"+2": {"HSE06": -0.89, "HISS": -1.04, "TASK": -1.06, "r²SCAN": -2.52}}, "charge_states": [{"charge": "+3", "formation_energy_eV": {"HSE06": -9.25, "HISS": -11.15, "r²SCAN": -7.05}, "in_HSE06": {"net_spin_moment_mu_B": 0, "atoms": [{"atom": "In261", "bonds_angstrom": {"O85": 2.104, "O113": 2.124, "O117": 2.18, "O257": 2.186, "O227": 2.194}, "iao_charge": 1.16}, {"atom": "Zn57", "bonds_angstrom": {"O73": 1.909, "O237": 1.925, "O190": 2.088, "O193": 2.093}, "bond_angles_degrees": [78.0, 85.7, 91.5, 99.1, 110.6, 158.0], "iao_charge": 1.51, "iao_charge_in_the_clean_stack": 1.52}, {"atom": "O85", "bonds_angstrom": {"Ga21": 1.868, "Zn41": 2.002, "In261": 2.104}, "bond_angles_degrees": [94.7, 102.6, 111.0], "iao_charge": -0.93, "iao_charge_in_the_clean_stack": -1.11}, {"atom": "Zn60", "bonds_angstrom": {"O72": 1.945, "O82": 1.973, "O259": 1.984, "O213": 2.185}, "bond_angles_degrees": [78.7, 91.3, 103.0, 104.6, 109.9, 157.8], "iao_charge": 1.51, "iao_charge_in_the_clean_stack": 1.51}, {"atom": "O109", "bonds_angstrom": {"Hf171": 2.061, "Hf170": 2.107, "Hf147": 2.19}, "bond_angles_degrees": [100.9, 122.5, 125.8], "iao_charge": -0.83, "iao_charge_in_the_clean_stack": -0.94}, {"atom": "O64", "bonds_angstrom": {"Hf146": 2.069, "Hf173": 2.146, "Hf159": 2.204}, "bond_angles_degrees": [99.2, 102.3, 147.8], "iao_charge": -0.79, "iao_charge_in_the_clean_stack": -0.82}, {"atom": "Hf180", "bonds_angstrom": {"O199": 2.07, "O87": 2.081, "O139": 2.092, "O239": 2.115, "O246": 2.161, "O92": 2.171}, "iao_charge": 1.61, "iao_charge_in_the_clean_stack": 1.6}, {"atom": "O89", "bonds_angstrom": {"Hf172": 1.935, "Hf147": 1.977}, "bond_angles_degrees": [126.6], "iao_charge": -0.74, "iao_charge_in_the_clean_stack": -0.81}], "new_bonds_angstrom": {"Zn51–O95": 2.28, "Zn57–O190": 2.09, "Zn60–O213": 2.18, "O64–Hf173": 2.15, "O85–In261": 2.1, "O113–In261": 2.12, "O117–In261": 2.18, "Hf178–O242": 2.07, "O227–In261": 2.19, "O257–In261": 2.19}, "broken_bonds_angstrom": {"Zn57–O85": 2.66, "Zn60–O109": 2.61, "O64–Hf180": 2.98, "O89–Hf173": 3.11, "Hf172–O242": 3.31}, "largest_move_of_a_host_atom_angstrom": {"within 5 Å": 1.09, "beyond": 0.67}, "included_correction_for_periodic_images_eV": 0.36, "near_atoms_angstrom": {"In261": [0.08, -0.17, 0.11], "O85": [-0.13, 1.92, 0.16], "O227": [0.48, 0.54, -1.92], "O257": [-1.38, -1.75, -0.29], "O113": [1.72, -1.5, 0.36], "O117": [-0.33, -0.96, 2.1], "O191": [-2.48, 0.61, -1.28], "Zn41": [-2.11, 2.16, -0.07], "Ga21": [0.3, 2.67, -1.5], "Zn57": [1.93, 1.71, 1.83], "O237": [2.9, 1.38, 0.2], "Ga11": [-3.06, -0.95, -0.61], "Zn51": [-0.67, -2.66, -1.83], "Ga12": [1.96, -0.28, -2.66], "In26": [-1.36, 0.58, -3.07], "O193": [2.53, -0.21, 2.4], "O73": [0.42, 1.91, 2.98], "Hf146": [-1.46, 2.73, 3.17], "O213": [0.3, 4.51, -0.96], "Zn60": [2.27, 4.49, -0.02], "O72": [1.11, 4.7, 1.53], "O82": [3.39, 3.56, -1.35], "O190": [3.24, 2.12, 3.4], "O259": [3.07, -4.76, -0.5], "O239": [-0.3, 3.62, 4.81], "Hf170": [2.03, -5.14, 2.9], "Hf147": [4.59, -4.17, 1.04], "O64": [-2.9, 3.76, 4.25], "O109": [3.78, 5.06, 2.04], "O89": [-5.21, -3.4, 2.41], "Hf171": [4.88, 3.57, 2.94], "O139": [-1.57, -4.85, 4.5], "Hf159": [-4.02, 2.12, 5.21], "Hf173": [-2.95, -5.42, 3.12], "Hf172": [5.31, -2.9, 4.21], "O92": [-0.62, -3.87, 6.65], "Hf180": [-1.03, 5.05, 6.19], "O87": [0.9, 4.82, 6.95], "O199": [-1.36, 3.8, 7.82], "O246": [-2.9, -5.06, 6.81]}}, "change of HSE06's formation energy in a cell of twice the area, eV": -0.17}, {"charge": "+2", "formation_energy_eV": {"HSE06": -5.26, "HISS": -6.44, "r²SCAN": -3.1}, "in_HSE06": {"net_spin_moment_mu_B": 1, "atoms": [{"atom": "In261", "bonds_angstrom": {"O113": 2.209, "O257": 2.297, "O117": 2.327, "O85": 2.329, "O227": 2.434}, "iao_charge": 0.84}, {"atom": "Zn57", "bonds_angstrom": {"O73": 1.917, "O237": 1.973, "O85": 2.019, "O72": 2.139}, "bond_angles_degrees": [92.1, 94.5, 100.3, 101.2, 119.3, 136.6], "iao_charge": 1.51, "iao_charge_in_the_clean_stack": 1.52}, {"atom": "O193", "bonds_angstrom": {"Hf178": 2.05, "Hf144": 2.082, "Hf179": 2.115}, "bond_angles_degrees": [101.5, 105.2, 116.2], "iao_charge": -0.74, "iao_charge_in_the_clean_stack": -0.83}, {"atom": "O64", "bonds_angstrom": {"Hf146": 2.068, "Hf173": 2.12, "Hf159": 2.274}, "bond_angles_degrees": [98.1, 100.0, 150.1], "iao_charge": -0.79, "iao_charge_in_the_clean_stack": -0.82}, {"atom": "Hf180", "bonds_angstrom": {"O199": 2.069, "O87": 2.077, "O139": 2.089, "O239": 2.103, "O92": 2.18, "O246": 2.195}, "iao_charge": 1.61, "iao_charge_in_the_clean_stack": 1.6}, {"atom": "O89", "bonds_angstrom": {"Hf147": 2.082, "Hf172": 2.164, "Hf174": 2.263}, "bond_angles_degrees": [96.8, 127.9, 135.0], "iao_charge": -0.82, "iao_charge_in_the_clean_stack": -0.81}, {"atom": "Hf173", "bonds_angstrom": {"O139": 2.022, "O136": 2.023, "O229": 2.083, "O64": 2.12, "O210": 2.216, "O243": 2.308}, "iao_charge": 1.55, "iao_charge_in_the_clean_stack": 1.55}, {"atom": "O109", "bonds_angstrom": {"Zn60": 1.924, "Hf171": 1.963, "Hf170": 2.072}, "bond_angles_degrees": [96.7, 119.9, 142.1], "iao_charge": -0.92, "iao_charge_in_the_clean_stack": -0.94}], "new_bonds_angstrom": {"Zn57–O72": 2.14, "O64–Hf173": 2.12, "O85–In261": 2.33, "O89–Hf174": 2.26, "O113–In261": 2.21, "O117–In261": 2.33, "O227–In261": 2.43, "O257–In261": 2.3}, "broken_bonds_angstrom": {"Zn57–O193": 3.0, "O64–Hf180": 2.88, "O89–Hf173": 3.04, "O109–Hf147": 3.26}, "largest_move_of_a_host_atom_angstrom": {"within 5 Å": 1.01, "beyond": 0.55}, "hirshfeld_spins": {"In261": 0.35, "O85": 0.1, "O257": 0.06, "O117": 0.05}, "hyperfine_couplings_MHz": [{"atom": "In261", "isotope": "In-115", "isotropic": 9649.2, "principal_values": [9636.8, 9644.0, 9666.9]}, {"atom": "O85", "isotope": "O-17", "isotropic": -148.5, "principal_values": [-178.2, -133.8, -133.5]}, {"atom": "O257", "isotope": "O-17", "isotropic": -77.3, "principal_values": [-95.6, -68.4, -68.0]}, {"atom": "O227", "isotope": "O-17", "isotropic": -83.8, "principal_values": [-93.1, -79.5, -78.9]}], "localised_orbitals": [{"eV": 2.96, "spin": "up", "filling": 1.0, "share_on_the_near_atoms": 0.77, "largest_shares": {"In261": 0.32, "O85": 0.1, "O257": 0.06, "O117": 0.06}}], "included_correction_for_periodic_images_eV": 0.2, "near_atoms_angstrom": {"In261": [-0.1, -0.15, 0.28], "O227": [0.41, 0.73, -1.93], "O85": [-0.13, 2.18, 0.13], "O113": [1.65, -1.48, 0.46], "O257": [-1.49, -1.9, -0.26], "O117": [-0.54, -1.17, 2.32], "O191": [-2.55, 0.65, -1.34], "Zn41": [-2.12, 2.18, -0.08], "Zn57": [1.46, 2.42, 1.36], "Zn51": [-0.53, -2.62, -1.73], "Ga12": [1.85, -0.16, -2.62], "Ga21": [0.23, 2.82, -1.55], "Ga11": [-3.02, -0.96, -0.7], "O237": [2.9, 1.63, 0.27], "In26": [-1.37, 0.63, -3.08], "O193": [2.4, -0.2, 2.47], "O73": [0.44, 1.91, 2.9], "Hf144": [3.44, -0.31, 0.67], "Hf178": [1.38, -1.97, 2.61], "Hf174": [-2.38, -2.24, 2.02], "Hf146": [-1.44, 2.67, 3.19], "O210": [-1.88, -4.14, 1.63], "O72": [1.27, 4.55, 1.46], "O229": [-1.41, 4.44, 2.02], "Zn60": [2.86, 4.55, 0.19], "Hf179": [3.98, 0.08, 3.85], "O89": [-4.48, -3.08, 2.23], "O239": [-0.28, 3.5, 4.83], "O109": [3.68, 4.44, 1.93], "O64": [-2.85, 3.73, 4.26], "Hf147": [5.09, -3.81, 0.9], "Hf170": [2.39, -5.27, 2.9], "Hf171": [4.96, 3.37, 2.97], "O139": [-1.54, -4.88, 4.5], "Hf159": [-3.98, 2.01, 5.23], "Hf173": [-2.85, 5.5, 3.09], "O136": [-4.54, 4.77, 2.23], "Hf172": [5.27, -3.1, 3.99], "O243": [-4.08, -4.29, 4.62], "O92": [-0.65, -3.98, 6.67], "Hf180": [-1.05, 4.94, 6.16], "O87": [0.86, 4.74, 6.95], "O199": [-1.39, 3.74, 7.81], "O246": [-2.94, -5.13, 6.78]}}, "higher_forms_without_the_electronic_search": {"HSE06": [{"eV_higher": 0.9, "net_spin_moment_mu_B": 1, "new_bonds_angstrom": {"Ga20–O227": 1.88, "Ga33–O197": 1.94, "O85–In261": 2.15, "O113–In261": 2.2, "O117–In261": 2.18, "Hf178–O242": 2.35, "O257–In261": 2.23}, "broken_bonds_angstrom": {"Ga2–O195": 2.52, "Ga8–O211": 2.84, "Ga20–O112": 2.43, "Ga20–O197": 2.54, "In26–O227": 3.35, "O117–Hf164": 2.97}}], "r²SCAN": [{"eV_higher": 0.22, "net_spin_moment_mu_B": 1, "new_bonds_angstrom": {"Ga12–O85": 1.92, "Ga20–O227": 1.8, "In26–O85": 2.11, "Ga33–O197": 1.89, "Zn41–O251": 2.05, "Zn57–O190": 2.13, "Zn57–In261": 2.95, "Zn60–O213": 2.09, "O85–In261": 2.18, "O113–In261": 2.2, "O117–In261": 2.21, "Hf178–O242": 2.21, "O257–In261": 2.22}, "broken_bonds_angstrom": {"Ga8–O211": 3.03, "Ga20–O82": 2.98, "Ga20–O197": 3.34, "In23–O114": 2.67, "In26–O227": 3.88, "Ga29–O251": 3.04, "Zn41–O85": 3.35, "Zn57–O85": 4.06, "Zn60–O109": 2.49}}]}}, {"charge": "+1", "formation_energy_eV": {"HSE06": -2.15, "HISS": -2.77, "r²SCAN": -1.68}, "in_HSE06": {"net_spin_moment_mu_B": 0, "atoms": [{"atom": "In261", "bonds_angstrom": {"O85": 2.26, "O227": 2.374, "Zn51": 3.035}, "bond_angles_degrees": [69.1, 85.3, 149.1], "iao_charge": 0.43}, {"atom": "Zn57", "bonds_angstrom": {"O73": 1.914, "O237": 1.965, "O85": 2.026, "O72": 2.159}, "bond_angles_degrees": [91.0, 94.0, 99.2, 102.5, 121.1, 135.5], "iao_charge": 1.51, "iao_charge_in_the_clean_stack": 1.52}, {"atom": "O193", "bonds_angstrom": {"Hf178": 2.065, "Hf179": 2.101, "Hf144": 2.106}, "bond_angles_degrees": [99.9, 103.2, 116.3], "iao_charge": -0.75, "iao_charge_in_the_clean_stack": -0.83}, {"atom": "O64", "bonds_angstrom": {"Hf146": 2.073, "Hf173": 2.139, "Hf159": 2.239}, "bond_angles_degrees": [97.9, 100.1, 148.9], "iao_charge": -0.8, "iao_charge_in_the_clean_stack": -0.82}, {"atom": "Hf180", "bonds_angstrom": {"O199": 2.065, "O139": 2.065, "O87": 2.076, "O239": 2.104, "O92": 2.176, "O246": 2.213}, "iao_charge": 1.6, "iao_charge_in_the_clean_stack": 1.6}, {"atom": "O89", "bonds_angstrom": {"Hf147": 2.081, "Hf172": 2.14, "Hf174": 2.263}, "bond_angles_degrees": [97.7, 129.8, 131.9], "iao_charge": -0.82, "iao_charge_in_the_clean_stack": -0.81}, {"atom": "Hf173", "bonds_angstrom": {"O136": 2.019, "O139": 2.025, "O229": 2.11, "O210": 2.121, "O64": 2.139, "O243": 2.292}, "iao_charge": 1.54, "iao_charge_in_the_clean_stack": 1.55}, {"atom": "O109", "bonds_angstrom": {"Zn60": 1.922, "Hf171": 1.965, "Hf170": 2.073}, "bond_angles_degrees": [95.8, 120.7, 142.2], "iao_charge": -0.92, "iao_charge_in_the_clean_stack": -0.94}], "new_bonds_angstrom": {"Zn51–In261": 3.04, "Zn57–O72": 2.16, "O64–Hf173": 2.14, "O85–In261": 2.26, "O89–Hf174": 2.26, "O227–In261": 2.37}, "broken_bonds_angstrom": {"Zn57–O193": 2.98, "O64–Hf180": 2.85, "O89–Hf173": 3.04, "O109–Hf147": 3.3}, "largest_move_of_a_host_atom_angstrom": {"within 5 Å": 0.97, "beyond": 0.56}, "localised_orbitals": [{"eV": 2.1, "spin": "both", "filling": 1.0, "share_on_the_near_atoms": 0.88, "largest_shares": {"In261": 0.41, "O113": 0.07, "O227": 0.07, "O85": 0.07}}], "included_correction_for_periodic_images_eV": 0.05, "near_atoms_angstrom": {"In261": [0.0, 0.0, 0.0], "O85": [-0.1, 2.26, 0.07], "O227": [0.51, 0.93, -2.12], "O191": [-2.2, 0.52, -1.17], "O117": [-0.56, -1.27, 2.43], "O257": [-1.78, -2.37, -0.16], "O113": [2.15, -1.95, 0.68], "Zn51": [-0.46, -2.58, -1.52], "Zn41": [-2.08, 2.24, -0.05], "Zn57": [1.48, 2.38, 1.33], "Ga11": [-2.94, -1.04, -0.65], "Ga12": [1.9, -0.13, -2.63], "O237": [2.92, 1.54, 0.29], "Ga21": [0.23, 2.91, -1.62], "In26": [-1.35, 0.66, -3.1], "O193": [2.39, -0.21, 2.48], "O73": [0.45, 1.91, 2.87], "Hf178": [1.35, -1.99, 2.59], "Hf144": [3.5, -0.41, 0.7], "Hf174": [-2.37, -2.3, 2.01], "Hf146": [-1.42, 2.62, 3.21], "O72": [1.28, 4.53, 1.43], "O210": [-1.9, -4.24, 1.75], "O229": [-1.4, 4.37, 2.03], "Zn60": [2.87, 4.58, 0.21], "Hf179": [3.96, 0.03, 3.85], "O89": [-4.46, -3.11, 2.26], "O239": [-0.26, 3.46, 4.84], "O109": [3.69, 4.43, 1.94], "O64": [-2.84, 3.67, 4.3], "Hf147": [5.13, -3.79, 0.89], "Hf170": [2.38, -5.28, 2.9], "Hf171": [4.95, 3.33, 2.97], "Hf159": [-3.96, 1.97, 5.23], "O139": [-1.55, -4.93, 4.52], "Hf173": [-2.86, 5.45, 3.11], "O136": [-4.52, 4.72, 2.23], "Hf172": [5.27, -3.12, 3.99], "O243": [-4.08, -4.34, 4.62], "O92": [-0.65, -4.03, 6.68], "Hf180": [-1.05, 4.9, 6.15], "O87": [0.86, 4.71, 6.95], "O199": [-1.4, 3.72, 7.81], "O246": [-2.95, -5.16, 6.8]}}, "change of HSE06's formation energy in a cell of twice the area, eV": 0.03, "higher_forms_without_the_electronic_search": {"r²SCAN": [{"eV_higher": 0.23, "net_spin_moment_mu_B": 0, "new_bonds_angstrom": {"Ga20–O227": 1.9, "In26–In261": 2.99, "Ga33–O197": 1.97, "O85–In261": 2.26, "O113–In261": 2.22, "O117–In261": 2.24, "Hf178–O242": 2.34, "O257–In261": 2.29}, "broken_bonds_angstrom": {"Ga2–O195": 2.59, "Ga20–O197": 2.45, "In26–O211": 2.85, "In26–O227": 3.42, "Zn51–O196": 2.98, "O117–Hf164": 3.12}}, {"eV_higher": 0.34, "net_spin_moment_mu_B": 0, "new_bonds_angstrom": {"Ga20–O227": 1.9, "In26–O196": 2.36, "Ga33–O197": 1.93, "Zn57–O72": 2.15, "O64–Hf173": 2.14, "O85–In261": 2.39, "O89–Hf174": 2.26, "O117–In261": 2.48}, "broken_bonds_angstrom": {"Ga20–O197": 2.72, "In23–O196": 3.57, "In26–O227": 3.35, "Zn57–O193": 3.02, "O64–Hf180": 2.87, "O89–Hf173": 2.99, "O109–Hf147": 3.31}}]}}], "charges_tried_and_not_held": {"r²SCAN": {"0": "an electron lay in the stack's own empty states, wholly or in part"}}, "agreement_of_the_functionals": {"formation_energies_of_one_sign": "3 of 3"}, "run_times": ["r²SCAN relaxation in our DFT code (260 atoms): 227 s on 16 vCPUs (AMD EPYC).", "search of the defect's forms with the learned potential PET-MAD, 2 runs (261 atoms): 368 to 432 s each on 16 vCPUs (AMD EPYC).", "r²SCAN single point with a search for lower states in our DFT code (260 atoms): 201 s on 32 vCPUs (AMD EPYC).", "r²SCAN rough single points on the proposed forms in our DFT code, 8 runs (261 atoms): 228 to 297 s each on 16 vCPUs (AMD EPYC 9755, Intel Xeon 6975P-C, Intel Xeon Platinum 8488C).", "r²SCAN relaxation in our DFT code, 24 runs (260 to 261 atoms): 16 to 41 s each on one H100.", "relaxations with a learned potential, and not DFT, 5 runs (261 atoms): 11 to 20 s each on one shared H100.", "r²SCAN single point with a search for lower states in our DFT code, 3 runs (261 atoms): 18 to 22 s each on one H100.", "HSE06 relaxation in our DFT code (260 atoms): 405 s on 32 vCPUs (AMD EPYC).", "HSE06 single point with a search for lower states in our DFT code (260 atoms): 1,134 s on 32 vCPUs (AMD EPYC).", "HSE06 relaxation in our DFT code, 7 runs (261 to 521 atoms): 33 to 267 s each on one H100.", "HSE06 single point with a search for lower states in our DFT code, 5 runs (261 atoms): 54 to 69 s each on one H100.", "HISS single point with a search for lower states in our DFT code, 3 runs (261 atoms): 75 to 91 s each on one H100.", "HISS single point with a search for lower states in our DFT code (260 atoms): 1,857 s on 32 vCPUs (Intel Xeon).", "TASK single point with a search for lower states in our DFT code, 3 runs (261 atoms): 23 to 29 s each on one H100.", "TASK single point with a search for lower states in our DFT code (260 atoms): 219 s on 32 vCPUs (AMD EPYC).", "HSE06 relaxation in our DFT code (520 atoms): 54 s on one H200."]}